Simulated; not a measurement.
{"formula": "Au5Zn2Al2", "space_group": "C2/m", "property": "orbital make-up of the electronic states", "method": {"name": "r²SCAN, with Löwdin's projections of the states", "program": "our DFT code", "known_error": "In our tests on 61 crystals, our DFT code and VASP agreed within 0.05 eV on a centre and 1 point on a share nine times in ten, but another choice of orbitals often changes a share by 10 to 60% of itself, and typically moves a centre by 0.1 eV, or by 0.3 for an early metal's d and 0.7 for a metal's p."}, "notes": ["Our DFT code projects the states on free atoms' orbitals, made orthogonal by Löwdin's method, and our own script averages over energy, so counts and shares are approximate.", "A shell's centre is the mean energy of the middle 80% of its filled states, over all its element's atoms, and its marks are the means around their 10% and 90% points. Its count includes its share of the bonds, so a formally empty shell has one too.", "In our tests against measurement (in arXiv:1505.05245 and arXiv:2007.11150), r²SCAN put the d states of Zn and Cd 1.6 to 3.2 eV too high.", "Energies are from the Fermi level, and states are counted down to −12 eV, or −17 for Zn 3d and Al 3p. A shell may have gaps between its marks, so its centre is a mean and needn't be a level. Weight in a distant band can pull a mark far out, and the centre too.", "Densities of states are of both spins, and are converged to about 5%, except beside narrow peaks and in dips. Those at the Fermi level are averaged over about 0.1 eV, so beside a steep edge they take in its tail.", "These states are calculated without spin–orbit coupling, which would split Au 5d."], "caution": "Some of these results are doubtful; see the notes after them.", "structure": {"cell": {"a": 13.253, "b": 4.38, "c": 5.396, "beta": 106.33}, "sites": [["Au", "2a", 0, 0, 0], ["Au", "4i", 0.1938, 0, 0.7913], ["Au", "4i", 0.401, 0, 0.5848], ["Zn", "4i", 0.4037, 0, 0.0953], ["Al", "4i", 0.1974, 0, 0.2984]], "relaxed_in": "r²SCAN", "starting_structure": "a calculated one from the Alexandria database"}, "values": {"filled_shells": {"Au 5d": {"electrons_per_atom": 9.7, "centre_eV": -5.27, "lower_mark_eV": -7.1, "upper_mark_eV": -3.7}, "Zn 3d": {"electrons_per_atom": 10.0, "centre_eV": -7.96, "lower_mark_eV": -8.3, "upper_mark_eV": -6.7}, "Al 3p": {"electrons_per_atom": 2.7, "centre_eV": -4.65, "lower_mark_eV": -8.7, "upper_mark_eV": -0.8}}, "states_at_the_fermi_level_per_eV_per_atom": 0.26, "mean_states_per_eV_per_atom_in_ranges_from_the_fermi_level": {"−1.5 to 0 eV": 0.27, "−0.3 to 0 eV": 0.25, "0 to 0.3 eV": 0.26, "0 to 1.5 eV": 0.25}, "shares_at_the_fermi_level_percent": {"Al 3p": 27, "Au 5d": 15, "Zn 3d": 1, "the rest": 58}, "states_at_the_fermi_level_per_eV_per_atom_of_its_element": {"Au 5d": 0.069, "Zn 3d": 0.006, "Al 3p": 0.31}}, "ground_state": {"method": "r²SCAN", "program": "our DFT code", "energy_above_hull_meV_per_atom": 46, "magnetic_order": "none"}, "notes_on_the_results": {"notes": ["Within 1.5 eV of the Fermi level the density of states, per eV and atom and averaged over about 0.1 eV, is highest (0.32) at −1.45 eV. Within 1.5 eV of the Fermi level it is lowest (0.24) at +1.15 eV.", "The rest of the states lies in shells that aren't named, such as most elements' outer s, or in no orbital, as between the atoms. At the Fermi level it is so large that the named shells are a poor description. Most metals' empty p shells aren't projected on, so their neighbours' counts and shares take in part of that weight."]}, "run_times": {"this_property": ["Our DFT code, r²SCAN single point with density of states (9 atoms, 567 k-points, 3,328-point k-mesh for the density of states): 50 s on 16 vCPUs (Intel Xeon)."]}}